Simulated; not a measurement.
{"formula": "BaAu2S2", "space_group": "I4_1/amd", "property": "phonon spectrum", "method": {"name": "harmonic phonons by finite displacements in r²SCAN+rVV10", "program": "The DFT code for the forces and phonopy 4.13 for the interpolation, with our own scripts for the force constants and sums", "known_error": "In our tests of r²SCAN on insulators without moments, the highest optical frequency at Γ, without any longitudinal shift, was typically 1.3% from the measured one (91 crystals) and the entropy at 298 K 1.2% (62), with nine in ten within about 6 and 4%, but one soft polar mode was 30% too low."}, "notes": ["The force constants are from frozen waves at 4 distinct wavevectors, on a superlattice that is at least 12 Å across.", "The LO–TO splitting is from Born charges and ε∞ found by perturbation theory with r²SCAN.", "The optical frequencies at Γ are without the shift of the longitudinal modes.", "The sums over the modes are given whether or not the crystal survives to each temperature, and leave out anharmonicity and thermal expansion.", "An instability between the calculated wavevectors could be missed, as could a weak one to a uniform strain.", "The Debye temperature is that of a Debye spectrum with the same mean frequency, and can lie far from the usual one, which rests on the sound waves.", "The dispersion's lines are in the reciprocal axes of the conventional cell, and run from Γ up to the wave that doubles the primitive cell. A point with * is interpolated, which is least sure for the lowest branches, and can make a real mode imaginary. At ζ = 0 the longitudinal modes have their shift for that direction.", "Wavevectors q are in the reciprocal axes of the conventional cell.", "The values leave out spin–orbit coupling.", "The remaining notes are on the crystal's structure and ground state.", "The gap in r²SCAN+rVV10 is typically 20 to 30% too narrow, by our tests."], "caution": "Some of these results are doubtful; see the notes after them.", "structure": {"origin_choice": 2, "cell": {"a": 6.411, "c": 12.801}, "sites": [["Ba", "4a", 0, 0.75, 0.125], ["Au", "8d", 0, 0, 0.5], ["S", "8e", 0, 0.25, 0.1201]], "relaxed_in": "r²SCAN+rVV10", "starting_structure": "a measured one from the Crystallography Open Database"}, "values": {"has_imaginary_modes": null, "highest_frequency_cm-1": 362, "optical_frequencies_at_gamma_cm-1": [28, 28, 41, 46, 46, 50, 52, 54, 54, 62, 62, 65, 85, 97, 101, 174, 174, 212, 212, 310, 310, 324, 324, 339, 344, 347, 355], "highest_longitudinal_frequency_at_gamma_cm-1": 362, "frequencies_at_zone_boundary_cm-1": {"q = (0, 0, 1)": [10, 10, 27, 27, 35, 35, 38, 38, 51, 51, 54, 54, 68, 68, 82, 82, 100, 100, 172, 172, 213, 213, 310, 310, 324, 324, 343, 343, 358, 358], "q = (1/2, 0, 1/2)": [20, 23, 26, 35, 36, 45, 48, 50, 51, 54, 55, 58, 62, 73, 83, 85, 105, 108, 183, 193, 194, 226, 310, 318, 320, 325, 346, 346, 348, 353], "q = (1/2, 1/2, 0)": [32, 32, 42, 42, 46, 46, 49, 49, 51, 51, 57, 57, 78, 78, 87, 87, 104, 104, 197, 197, 212, 212, 315, 315, 322, 322, 346, 346, 349, 349]}, "dispersion_cm-1": {"(ζ, 0, 0)": {"ζ = 0": [0, 0, 0, 28, 33, 41, 45, 45, 50, 52, 54, 56, 63, 65, 74, 85, 97, 101, 174, 174, 212, 227, 310, 310, 324, 331, 339, 344, 347, 355], "ζ = 1/2*": [17, 25, 28, 35, 40, 41, 48, 50, 51, 53, 54, 59, 62, 72, 85, 87, 104, 108, 183, 193, 194, 226, 310, 318, 320, 325, 342, 348, 349, 352], "ζ = 1": [10, 10, 27, 27, 35, 35, 38, 38, 51, 51, 54, 54, 68, 68, 82, 82, 100, 100, 172, 172, 213, 213, 310, 310, 324, 324, 343, 343, 358, 358]}, "(ζ, ζ, 0)": {"ζ = 0": [0, 0, 0, 28, 33, 41, 45, 45, 50, 52, 54, 56, 63, 65, 74, 85, 97, 101, 174, 174, 212, 227, 310, 310, 324, 331, 339, 344, 347, 355], "ζ = 1/4*": [18, 28, 36, 40, 40, 45, 49, 49, 51, 51, 60, 70, 70, 71, 76, 81, 98, 101, 181, 187, 208, 224, 311, 314, 321, 328, 341, 346, 349, 352], "ζ = 1/2": [32, 32, 42, 42, 46, 46, 49, 49, 51, 51, 57, 57, 78, 78, 87, 87, 104, 104, 197, 197, 212, 212, 315, 315, 322, 322, 346, 346, 349, 349]}, "(0, 0, ζ)": {"ζ = 0": [0, 0, 0, 28, 28, 41, 45, 45, 50, 52, 54, 54, 63, 63, 66, 85, 97, 123, 174, 174, 212, 212, 310, 310, 324, 324, 344, 347, 355, 362], "ζ = 1/2*": [8, 8, 27, 27, 32, 39, 39, 39, 50, 52, 54, 54, 66, 66, 75, 75, 108, 109, 173, 173, 213, 213, 310, 310, 324, 324, 343, 346, 356, 361], "ζ = 1": [10, 10, 27, 27, 35, 35, 38, 38, 51, 51, 54, 54, 68, 68, 82, 82, 100, 100, 172, 172, 213, 213, 310, 310, 324, 324, 343, 343, 358, 358]}}, "density_of_states": {"bin_width_cm-1": 20, "percent_of_modes": [1, 13, 23, 11, 5, 6, 0, 0, 2, 5, 4, 2, 0, 0, 0, 7, 6, 13, 0]}, "mean_frequency_cm-1": 150, "mean_frequency_by_element_cm-1": {"Ba": 80, "Au": 69, "S": 264}, "debye_temperature_of_the_mean_frequency_K": 287, "widest_gap_cm-1": 82, "branch_groups": [{"branches": 18, "range_cm-1": [0, 123], "kinetic_energy_percent": {"Au": 62, "Ba": 32}}, {"branches": 4, "range_cm-1": [172, 228], "kinetic_energy_percent": {"S": 93}}, {"branches": 4, "range_cm-1": [310, 331], "kinetic_energy_percent": {"S": 86, "Au": 14}}, {"branches": 4, "range_cm-1": [339, 362], "kinetic_energy_percent": {"S": 92}}], "zero_point_energy_meV_per_atom": 27.8, "vibrational_free_energy_meV_per_atom": {"50 K": 26, "100 K": 17, "200 K": -12, "298 K": -52, "600 K": -217, "1000 K": -495}, "vibrational_entropy_J_per_K_mol_atoms": {"50 K": 10.8, "100 K": 20.9, "200 K": 34.4, "298 K": 43.5, "600 K": 60.3, "1000 K": 72.9}, "isochoric_heat_capacity_J_per_K_mol_atoms": {"50 K": 12.3, "100 K": 17.1, "200 K": 21.7, "298 K": 23.3, "600 K": 24.5, "1000 K": 24.8}, "isochoric_specific_heat_at_298_K_J_per_g_K": 0.196, "mean_on_site_force_constant_N_per_m": {"Ba": 63, "Au": 121, "S": 149}, "rms_displacement_along_one_axis_at_298_K_Å": null, "rms_displacement_along_one_axis_at_0_K_Å": null, "rms_displacement_by_axis_at_298_K_Å": null}, "ground_state": {"method": "r²SCAN+rVV10", "program": "dft", "energy_above_hull_meV_per_atom": 0, "magnetic_order": "none"}, "notes_on_the_results": {"notes": ["The zone's boundary is listed only where a wave doubles the cell. The softest mode there has 62% of its kinetic energy on Ba, 21% on Au and 17% on S, and moves the atoms mostly perpendicular to c. Ba moves furthest.", "A mode at Γ or on the zone's boundary is too soft, beside the calculation's noise, to be sure of its frequency or that it's real, so the displacements are unsettled and may be far off, and the sums at 50 to 200 K are less sure than the rest."]}, "run_times": {"this_property": ["r²SCAN+rVV10 single point (10 atoms, 128 k-points): 15 s on 4 vCPUs (AMD EPYC).", "r²SCAN+rVV10 single point, 26 runs: from 9 s (10 atoms, 128 k-points) to 35 s (20 atoms, 64 k-points) on 16 vCPUs (AMD EPYC), summing to 10 min.", "r²SCAN DFPT permittivity and Born charges with their ground state (10 atoms, 75 k-points, further k-points of its own for the field's response): 20 s on 16 vCPUs (AMD EPYC).", "phonopy, phonon spectrum and thermal properties from given force constants (10 atoms): 2 s on 4 vCPUs (AMD EPYC).", "phonopy, phonon density of states from given force constants (10 atoms): 2 s on 4 vCPUs (AMD EPYC).", "phonopy, phonon dispersion from given force constants (10 atoms): 1 s on 4 vCPUs (AMD EPYC).", "Together these used 2.8 vCPU-hours."]}}